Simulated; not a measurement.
{"formula": "KSnP", "space_group": "P6_3mc", "property": "effective masses", "method": {"name": "r²SCAN+rVV10 without spin–orbit coupling or phonons, as the bare bands' conductivity masses, averaged over each edge's carriers at 300 K", "program": "The DFT code and BoltzTraP2 26.3.1", "known_error": "In our tests against HSE06 with spin–orbit coupling, r²SCAN's mean masses were 8% off for the electrons of 12 semiconductors and 13% off for the holes of nine, which were mostly too light."}, "notes": ["A carrier's mass is the harmonic mean over directions.", "The distance to the next band is the least at one k-point, among the states within 0.1 eV of the edge.", "Spin–orbit coupling on its heavy atoms can change the masses markedly.", "Coordinates of k are in the reciprocal axes of the conventional cell.", "The remaining notes are on the crystal's structure and ground state.", "The gap in r²SCAN+rVV10 is typically 20 to 30% too narrow, by our tests."], "structure": {"cell": {"a": 3.99, "c": 12.649}, "sites": [["K", "2b", "1/3", "2/3", 0], ["Sn", "2a", 0, 0, 0.2247], ["P", "2b", "1/3", "2/3", 0.3246]], "relaxed_in": "r²SCAN+rVV10", "starting_structure": "a calculated one, made by putting other elements into a structure from the Materials Project or the Crystallography Open Database and relaxing it with the learned potential PET-OMat"}, "values": {"electron_mass_mₑ": 0.37, "electron_masses_by_direction_mₑ": {"in the ab plane": 0.3, "along c": 0.69}, "electron_density_of_states_mass_mₑ": 1.3, "effective_density_of_conduction_states_at_300_K_per_cm3": 3.9e+19, "conduction_bottom_at": "near k = (0.36, 0, 0)", "distance_to_the_next_conduction_band_eV": 0.28, "hole_mass_mₑ": 0.5, "hole_masses_by_direction_mₑ": {"in the ab plane": 2.5, "along c": 0.19}, "hole_density_of_states_mass_mₑ": 1.4, "effective_density_of_valence_states_at_300_K_per_cm3": 4.2e+19, "valence_top_at": "Γ", "distance_to_the_next_valence_band_eV": 0.75}, "ground_state": {"method": "r²SCAN+rVV10", "program": "dft", "energy_above_hull_meV_per_atom": 0, "magnetic_order": "none"}, "run_times": {"this_property": ["r²SCAN+rVV10 single point with band energies, 3 runs (6 atoms, 72 k-points): from 7 s (bands at 1 k-point) to 16 s (bands at 80 k-points) on 4 vCPUs (Intel Xeon), summing to 37 s.", "r²SCAN+rVV10 single point with band energies, 4 runs (6 atoms, 72 k-points): from 5 s (bands at 149 k-points) to 10 s (bands at 320 k-points) on 16 vCPUs (AMD EPYC), summing to 28 s.", "BoltzTraP2, band interpolation and Boltzmann transport (6 atoms, 3 bands, 489 irreducible k-points): 38 s on 4 vCPUs (AMD EPYC).", "Together these used 12 vCPU-minutes."]}}